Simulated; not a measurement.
{"material": "amorphous Ta₄₀Ge₃₂W₂₈ oxide", "family": "optical oxide films and glasses", "design": {"base": "Ge", "second": "W", "second_percent": 28, "third": "Ta", "third_percent": 40, "fourth": null, "fourth_percent": 0}, "nominal_atomic_percent": {"Ge": 9.2, "O": 71.26, "Ta": 11.49, "W": 8.05}, "method": "The learned potential PET-MAD-S 1.6 cooled 6 melts of about 100 atoms (starting temperature 4000 to 4500 K) at 88 to 99 K/ps, with its pressure corrected to DFT's, to 45% of their starting temperature, and then to 300 K in a few ps. r²SCAN+rVV10 then relaxed each glass's atoms and volume at 0 K. Springs kept the hot anions from pairing. So fast a quench leaves more disorder than a real glass has, and the composition may really crystallise or unmix. VASP then calculated the cells in r²SCAN+rVV10 at one k-point, without spin. A cell counts as relaxed if no force is over 0.15 eV/Å. A learned potential proposes how the ions follow a strain or a field, and directions in which it slides are pinned. That can leave one cell's modulus a fifth too high. The moduli are Voigt's averages, an upper bound. Neighbours are counted within 1.32 times the cation's usual distance to its three nearest anions, and their means are over the cations. The mean bond length averages each kind of bond's median. The formation energy is from the elements' crystals and molecules, whose runs had their own cutoff and k-meshes, with no correction. The electrons' responses are plain r²SCAN's. The spectrum is VASP's, of independent electrons on a 2×2×2 mesh, with the empty bands raised by HSE06's shift. Tauc's line is fitted where α is 30,000 to 200,000 per cm, and no gap is given where it ends well below the cells' lowest transitions. The index is at 633 nm, from ε∞ in a finite field, with that spectrum's dispersion.", "check_against_measurements": {"summary": "Against measurements on dense films and bulk glasses of oxides and oxynitrides, this method's mean error, and its root-mean-square error in a change, were: density 1% low and 5% (45 cases); Young's modulus 18% low and 21% (29 cases); index 1% high and 3% (34 cases); dielectric constant κ 3% low and 37% (76 cases); Tauc gap 13% low and 23% (31 cases, and 1 with no value). Over amorphous materials of all sorts, they were 1% high and 2% for 50 bond lengths, and 1% high and 13% for 53 coordination numbers. No formation energy or thermal conductivity was compared.", "properties": {"density": {"bar": "met", "least_change_taken_as_resolved": "12%"}, "Young's modulus": {"bar": "missed, with an error in a change of 21% (23% among films), against a bar of 11% and 64% for predicting no change", "least_change_taken_as_resolved": "26%"}, "refractive index": {"bar": "missed, with an error in a change of 4.1% among films, against a bar of 3.5% and 19% for predicting no change", "least_change_taken_as_resolved": "7%"}, "dielectric constant κ": {"bar": "missed, with an error in a change of 37% (45% among films), against a bar of 15% and 90% for predicting no change", "least_change_taken_as_resolved": "57%"}, "Tauc gap": {"bar": "missed, with an error in a change of 23%, against a bar of 9% and 39% for predicting no change", "least_change_taken_as_resolved": "26%"}, "mean bond length": {"bar": "missed, with an error in a change of 2.7% among films, against a bar of 2% and 22% for predicting no change", "least_change_taken_as_resolved": "4%"}, "mean coordination number": {"bar": "missed, with an error in a change of 13% (15% among films), against a bar of 10% and 69% for predicting no change", "least_change_taken_as_resolved": "17%"}}}, "density_g_per_cm3": {"mean": 5.902, "standard_error": 0.083, "cells": 5}, "youngs_modulus_gpa": {"mean": 62.948, "standard_error": 3.962, "cells": 4}, "refractive_index": {"mean": 1.915, "standard_error": 0.024, "cells": 3}, "static_dielectric_constant": {"mean": 11.968, "standard_error": 0.783, "cells": 3}, "tauc_gap_ev": {"mean": 4.263, "standard_error": 0.1, "cells": 3}, "mean_coordination": {"mean": 5.007, "standard_error": 0.061, "cells": 5}, "mean_bond_length_angstrom": {"mean": 1.874, "standard_error": 0.006, "cells": 5}, "formation_energy_ev_per_atom": {"mean": -2.389, "standard_error": 0.018, "cells": 5}, "reuss_lower_bound_on_youngs_modulus_gpa": 53.617, "neighbours": {"Ge": {"O": {"number": 4.152, "median_distance_angstrom": 1.755}}, "O": {"Ge": {"number": 0.535, "median_distance_angstrom": 1.755}, "Ta": {"number": 0.927, "median_distance_angstrom": 1.95}, "W": {"number": 0.557, "median_distance_angstrom": 1.86}}, "Ta": {"O": {"number": 5.707, "median_distance_angstrom": 1.95}}, "W": {"O": {"number": 4.975, "median_distance_angstrom": 1.86}}}, "spectrum": {"note": "Near and below the gap it includes the defect states that so fast a quench leaves.", "photon_energy_ev": [3.3, 3.8, 4.3, 4.8, 5.3, 5.8, 6.3, 6.8, 7.3], "epsilon_2": [0.0, 0.0, 0.025, 0.472, 1.366, 2.727, 3.897, 4.411, 4.304]}, "notes_on_the_results": {"remarks": ["1 of the 6 melts ended with a void, as over 6% of its volume lies over 2.5 Å from any atom, and is left out.", "Cell 3 gave no elastic constants. They came out unstable, which this method's noise can cause.", "HSE06's highest filled and lowest empty levels at Γ, which may be a defect's, lie 4.19, 4.38, 4.38 eV apart in the cells. It puts the six levels on each side of the gap 1.07 eV further apart, on average, than r²SCAN does.", "Tauc's line is fitted to the cells' mean r²SCAN spectrum of independent electrons, raised by that much, where α is 30,000 to 200,000 cm⁻¹. α first reaches 10,000 cm⁻¹ at 4.55 eV and 100,000 cm⁻¹ at 5.15 eV.", "The cells' own indices are 1.961, 1.900, 1.883, and those cells' mean density is 5.882 g/cm³."]}, "run_times": ["melt and quench on the learned potential PET-MAD-S 1.6 (with VASP's single points, to correct its pressure), 6 runs (97 to 101 atoms): 8,297 to 16,114 s each on 4 vCPUs (AMD EPYC).", "r²SCAN+rVV10 relaxation in VASP, 6 runs (97 to 101 atoms): 1,076 to 2,861 s each on 16 vCPUs (AMD EPYC, Intel Xeon).", "r²SCAN response to a field in VASP, 4 runs (97 to 101 atoms): 2,425 to 4,996 s each on 16 vCPUs (AMD EPYC, Intel Xeon).", "r²SCAN+rVV10 force constants in VASP, 4 runs (97 to 101 atoms): 1,440 to 3,104 s each on 16 vCPUs (AMD EPYC, Intel Xeon).", "r²SCAN+rVV10 elastic constants in VASP, 5 runs (101 atoms): 1,827 to 4,328 s each on 16 vCPUs (AMD EPYC, Intel Xeon).", "HSE06 levels in VASP, 4 runs (97 to 101 atoms): 291 to 429 s each on 16 vCPUs (AMD EPYC, Intel Xeon).", "r²SCAN optical spectrum in VASP, 4 runs (97 to 101 atoms): 677 to 1,392 s each on 16 vCPUs (AMD EPYC, Intel Xeon).", "r²SCAN response to a field in VASP (again, by damped steps, as the Born charges had missed their sum rule), 2 runs (97 to 101 atoms): 3,549 to 6,529 s each on 16 vCPUs (AMD EPYC).", "r²SCAN+rVV10 elastic constants in VASP, with no result: 1,740 s on 16 vCPUs (Intel Xeon)."]}